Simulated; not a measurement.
{"formula": "Na2Au2UTe4", "space_group": "C2/m", "property": "refractive index and optical absorption", "method": {"name": "r²SCAN+rVV10 by independent particles, moved to HSE06's gap, without excitons, local fields, phonons or spin–orbit coupling", "program": "dft", "known_error": "We have no test on magnets, and in our tests on 54 other crystals with direct gaps over 1.2 eV, it missed the refractive index measured below the gap by 3% on average."}, "notes": ["Spin–orbit coupling, which is left out, splits a partly filled f shell, and may change the gap and this spectrum markedly.", "The onsets share the error of HSE06's gap. We have no test on such magnets, and in our tests on four magnetic dioxides of actinides HSE06 missed the measured gap by 0.3 eV on average.", "The remaining notes are on the crystal's structure and ground state.", "A partly filled 5f shell has several states in r²SCAN, and a calculation can end in one that is up to 0.1 eV per atom above the lowest, with another gap and another ranking of the magnetic orders.", "The ground state's moments on uranium are the spins alone, without the orbital moments that spin–orbit coupling brings. The real moments on uranium, and their order, may be quite different, or they may vanish.", "Spin–orbit coupling, which is left out, splits the 5f bands of uranium, and may change the band gap markedly.", "Without spin–orbit coupling, a narrow gap in r²SCAN+rVV10 of a compound of Sb, Te, Hg or Tl can be too wide as well as too narrow.", "r²SCAN+rVV10 can choose the wrong magnetic order, or give one to a crystal that really has none."], "structure": {"cell": {"a": 15.673, "b": 4.345, "c": 8.185, "beta": 116.12}, "sites": [["Na", "4i", 0.1247, 0, 0.6098], ["Au", "4i", 0.3175, 0, 0.0041], ["U", "2a", 0, 0, 0], ["Te", "4i", 0.2142, 0, 0.2358], ["Te", "4i", 0.4975, 0, 0.7305]], "relaxed_in": "r²SCAN+rVV10", "starting_structure": "a calculated one from the Alexandria database"}, "values": {"refractive_index_at_long_wavelengths": 3.21, "electronic_permittivity": 10.3, "refractive_index_at_589_nm": 3.37, "refractive_index_at_589_nm_by_polarisation": {"along b": 3.24, "perpendicular to the bc plane": 3.31, "along c": 3.59}, "birefringence_at_long_wavelengths": 0.279, "birefringence_at_589_nm": 0.343, "abbe_number": null, "onset_of_direct_absorption_at_1_per_μm_eV": 0.99, "onset_above_band_gap_eV": 0.15, "onset_of_direct_absorption_at_10_per_μm_eV": 1.73, "direct_absorption_at_589_nm_per_μm": 19, "efficiency_of_an_ideal_solar_cell_0.5_μm_thick_by_direct_absorption_percent": 23.9}, "ground_state": {"method": "r²SCAN+rVV10", "program": "dft", "energy_above_hull_meV_per_atom": 42, "magnetic_order": "antiferromagnetic"}, "notes_on_the_results": {"notes": ["Every transition is moved up by 0.53 eV, which makes the least direct gap 0.84 eV, as in HSE06. That is also its band gap.", "The transition across r²SCAN+rVV10's least direct gap is forbidden or nearly so: its Kane energy 2|p|²/m is under 0.01 eV. The first transition at that point whose mean Kane energy is 1 eV or more lies 1.63 eV higher.", "Some polarisation reaches 1 per μm at 0.90 eV, and at 1.47 eV all of them do, a spread of 0.57 eV. The first polarisation lies along b and the last at 10° from c, 90° apart. In between, the strongest absorption falls back to 1.9 per μm, at 1.14 eV.", "Up to 8 eV, the mean ε₂, smoothed by 0.1 eV, has peaks of 10 at 4.0 eV and 7.8 at 6.1 eV.", "Light of 589 nm lies above the direct gap, so the index there is the real part of a complex one, which we haven't tested and which can change fast with the wavelength. The mean index doesn't rise from 656 nm to 486, where it is 3.69 and 3.35, so it has no Abbe number.", "Sunlight (AM1.5G) offers 52.4 mA/cm² above the band gap of 0.84 eV, of which a film 500 nm thick on a mirror, with no reflection at its front, absorbs 46.9. With only the radiative loss of a perfect absorber with that gap, a film's efficiency would be 23.9%. That is as uncertain as the absorption near the edge.", "The shift exceeds the gap that it corrects, so the strength of the absorption near the edge is uncertain. Where that absorption is strong, the index is uncertain too, even at long wavelengths. In a magnet one shift for all transitions is crude, and those within an ion's own shell, which colour many such crystals, are missing. With uranium, spin–orbit coupling could lower the edge by anything from almost nothing to about 1.2 eV, and no value from this spectrum is corrected for that. If p, d or f levels of Au, uranium and Te form a band edge, spin–orbit coupling mixes them, which can brighten a weak or forbidden transition, though not one that parity forbids, and can shrink the spread between polarisations. r²SCAN+rVV10 misplaces the f levels of uranium, so the transitions from or to them are unreliable.", "The remaining notes are on the crystal's structure and ground state.", "Against the structure on which the magnetic orders were first compared, the lowest one's relaxation shifts atoms by up to 0.05 Å."]}, "run_times": {"this_property": ["HSE06 single point with band energies, 3 runs (18 atoms, 24 k-points, bands at 5 k-points, spin-polarised): 11 to 24 min each on 32 vCPUs (Intel Xeon), summing to 50 min.", "PBEsol+U single point, 2 runs (18 atoms, 12 k-points, spin-polarised): 50 s to 1.7 min each on 4 vCPUs (Intel Xeon).", "PBEsol+U search for the lowest filling of the orbitals (18 atoms, 12 k-points, spin-polarised, light settings): 7.3 min on 4 vCPUs (Intel Xeon).", "r²SCAN+rVV10 single point with independent-particle optics, 2 runs (18 atoms, 108 k-points, spin-polarised): 7.1 min (1 k-point for the optics, 48 empty bands) and 41 min (113 empty bands, k·p interpolation between the k-points) on 16 vCPUs (Intel Xeon).", "Together these used 40 vCPU-hours."]}}